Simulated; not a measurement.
{"series": "Responses to fields and strains: Fluorite oxides with 1 Ca on cation sites and 1 anion vacancy, in a cell of 32 formula units, as a (001) film at -3% strain", "what_changes": "the host", "about": "These values are gathered from the members' own records, and the series may have further members that aren't given here. A pair of members is compared in the methods that have both. The methods disagree on it if two put it in opposite orders, each by more than any stated margin, and it's otherwise too close to tell if one is within that margin. Signs are counted likewise. A percentage is null where the mean size is within the margin. Agreement between methods doesn't show that they're right.", "quantities": [{"quantity": "the polar phase's static permittivity normal to the film", "methods_and_checks": ["DFT, for one domain at 0 K, from structures that the learned potential PET-MAD proposed. Each functional has its own relaxations. Against measurements, the static permittivity of stress-free cells in r²SCAN+rVV10 had errors of −31 to +145% (8 values) in HfO2 and its alloys and −11 to +27% (6 values) in ZrO2 and its alloys."], "members": [{"member": "Hf0.5Zr0.5O2", "r²SCAN+rVV10": 24.5, "r²SCAN": 24.7, "PBEsol": 25.3, "LDA": 25.4}, {"member": "HfO2", "r²SCAN+rVV10": 21.1, "r²SCAN": 21.4, "PBEsol": 21.9, "LDA": 21.1}, {"member": "ZrO2", "r²SCAN+rVV10": 27.3, "r²SCAN": 27.6, "PBEsol": 28.2, "LDA": 28.4}], "agreement": {"margin": 0.3, "all methods": {"on_each_member's_sign": {"agree": 3, "disagree": 0}, "on_each_pair's_order": {"agree": 3, "disagree": 0}}, "r²SCAN against r²SCAN+rVV10": {"on_each_member's_sign": {"agree": 3, "disagree": 0}, "on_each_pair's_order": {"agree": 3, "disagree": 0}, "mean_difference": 0.267, "mean_absolute_difference_as_percent_of_the_mean_size": 1.1, "mean_absolute_difference_in_changes_between_members_as_percent_of_their_mean_size": 1.6}, "PBEsol against r²SCAN+rVV10": {"on_each_member's_sign": {"agree": 3, "disagree": 0}, "on_each_pair's_order": {"agree": 3, "disagree": 0}, "mean_difference": 0.833, "mean_absolute_difference_as_percent_of_the_mean_size": 3.4, "mean_absolute_difference_in_changes_between_members_as_percent_of_their_mean_size": 1.6}, "LDA against r²SCAN+rVV10": {"on_each_member's_sign": {"agree": 3, "disagree": 0}, "on_each_pair's_order": {"agree": 3, "disagree": 0}, "mean_difference": 0.667, "mean_absolute_difference_as_percent_of_the_mean_size": 2.7, "mean_absolute_difference_in_changes_between_members_as_percent_of_their_mean_size": 17.7}}}, {"quantity": "the polar phase's e33, in C/m²", "methods_and_checks": ["DFT, for one domain at 0 K, from structures that the learned potential PET-MAD proposed. Each functional has its own relaxations. Signs are for an axis along the polarisation, as counted from the fluorite structure. This quantity wasn't checked against measurements in HfO2 or ZrO2."], "members": [{"member": "Hf0.5Zr0.5O2", "r²SCAN+rVV10": -0.49, "r²SCAN": -0.24, "PBEsol": -0.38, "LDA": -0.66}, {"member": "HfO2", "r²SCAN+rVV10": -0.48, "r²SCAN": -0.27, "PBEsol": -0.38, "LDA": -0.59}, {"member": "ZrO2", "r²SCAN+rVV10": -0.54, "r²SCAN": -0.25, "PBEsol": -0.43, "LDA": -0.78}], "agreement": {"margin": 0.015, "all methods": {"on_each_member's_sign": {"agree": 3, "disagree": 0}, "on_each_pair's_order": {"agree": 0, "disagree": 2, "too_close_to_tell": 1}}, "r²SCAN against r²SCAN+rVV10": {"on_each_member's_sign": {"agree": 3, "disagree": 0}, "on_each_pair's_order": {"agree": 0, "disagree": 1, "too_close_to_tell": 2}, "mean_difference": 0.25, "mean_absolute_difference_as_percent_of_the_mean_size": 49.7, "mean_absolute_difference_in_changes_between_members_as_percent_of_their_mean_size": 133.3}, "PBEsol against r²SCAN+rVV10": {"on_each_member's_sign": {"agree": 3, "disagree": 0}, "on_each_pair's_order": {"agree": 2, "disagree": 0, "too_close_to_tell": 1}, "mean_difference": 0.107, "mean_absolute_difference_as_percent_of_the_mean_size": 21.2, "mean_absolute_difference_in_changes_between_members_as_percent_of_their_mean_size": 16.7}, "LDA against r²SCAN+rVV10": {"on_each_member's_sign": {"agree": 3, "disagree": 0}, "on_each_pair's_order": {"agree": 2, "disagree": 0, "too_close_to_tell": 1}, "mean_difference": -0.173, "mean_absolute_difference_as_percent_of_the_mean_size": 34.4, "mean_absolute_difference_in_changes_between_members_as_percent_of_their_mean_size": 216.7}}}, {"quantity": "the polar phase's d33 with its plane clamped, in pm/V", "methods_and_checks": ["DFT, for one domain at 0 K, from structures that the learned potential PET-MAD proposed. Each functional has its own relaxations. Signs are for an axis along the polarisation, as counted from the fluorite structure. This quantity wasn't checked against measurements in HfO2 or ZrO2."], "members": [{"member": "Hf0.5Zr0.5O2", "r²SCAN+rVV10": -1.17, "r²SCAN": -0.57, "PBEsol": -0.93, "LDA": -1.52}, {"member": "HfO2", "r²SCAN+rVV10": -1.08, "r²SCAN": -0.62, "PBEsol": -0.9, "LDA": -1.31}, {"member": "ZrO2", "r²SCAN+rVV10": -1.31, "r²SCAN": -0.6, "PBEsol": -1.06, "LDA": -1.84}], "agreement": {"margin": 0.05, "all methods": {"on_each_member's_sign": {"agree": 3, "disagree": 0}, "on_each_pair's_order": {"agree": 0, "disagree": 0, "too_close_to_tell": 3}}, "r²SCAN against r²SCAN+rVV10": {"on_each_member's_sign": {"agree": 3, "disagree": 0}, "on_each_pair's_order": {"agree": 0, "disagree": 0, "too_close_to_tell": 3}, "mean_difference": 0.59, "mean_absolute_difference_as_percent_of_the_mean_size": 49.7, "mean_absolute_difference_in_changes_between_members_as_percent_of_their_mean_size": 108.7}, "PBEsol against r²SCAN+rVV10": {"on_each_member's_sign": {"agree": 3, "disagree": 0}, "on_each_pair's_order": {"agree": 2, "disagree": 0, "too_close_to_tell": 1}, "mean_difference": 0.223, "mean_absolute_difference_as_percent_of_the_mean_size": 18.8, "mean_absolute_difference_in_changes_between_members_as_percent_of_their_mean_size": 30.4}, "LDA against r²SCAN+rVV10": {"on_each_member's_sign": {"agree": 3, "disagree": 0}, "on_each_pair's_order": {"agree": 3, "disagree": 0}, "mean_difference": -0.37, "mean_absolute_difference_as_percent_of_the_mean_size": 31.2, "mean_absolute_difference_in_changes_between_members_as_percent_of_their_mean_size": 130.4}}}, {"quantity": "the tetragonal phase's static permittivity normal to the film, with its fourfold axis along the film's normal", "methods_and_checks": ["DFT, for one domain at 0 K, from structures that the learned potential PET-MAD proposed. Each functional has its own relaxations. Against measurements, the static permittivity of stress-free cells in r²SCAN+rVV10 had errors of −31 to +145% (8 values) in HfO2 and its alloys and −11 to +27% (6 values) in ZrO2 and its alloys."], "members": [{"member": "Hf0.5Zr0.5O2", "r²SCAN+rVV10": 18.5, "r²SCAN": 18.6, "PBEsol": 19.9, "LDA": 19.9}, {"member": "HfO2", "r²SCAN+rVV10": 18.0, "PBEsol": 19.2, "LDA": 18.9}, {"member": "ZrO2", "r²SCAN+rVV10": 19.0, "r²SCAN": 18.9, "PBEsol": 20.5, "LDA": 20.9}], "agreement": {"margin": 0.2, "all methods": {"on_each_member's_sign": {"agree": 3, "disagree": 0}, "on_each_pair's_order": {"agree": 3, "disagree": 0}}, "PBEsol against r²SCAN+rVV10": {"on_each_member's_sign": {"agree": 3, "disagree": 0}, "on_each_pair's_order": {"agree": 3, "disagree": 0}, "mean_difference": 1.37, "mean_absolute_difference_as_percent_of_the_mean_size": 7.4, "mean_absolute_difference_in_changes_between_members_as_percent_of_their_mean_size": 30.0}, "LDA against r²SCAN+rVV10": {"on_each_member's_sign": {"agree": 3, "disagree": 0}, "on_each_pair's_order": {"agree": 3, "disagree": 0}, "mean_difference": 1.4, "mean_absolute_difference_as_percent_of_the_mean_size": 7.6, "mean_absolute_difference_in_changes_between_members_as_percent_of_their_mean_size": 100.0}, "r²SCAN against r²SCAN+rVV10": {"on_each_member's_sign": {"agree": 2, "disagree": 0}, "on_each_pair's_order": {"agree": 1, "disagree": 0}, "mean_difference": 0.0, "mean_absolute_difference_as_percent_of_the_mean_size": 0.5, "mean_absolute_difference_in_changes_between_members_as_percent_of_their_mean_size": 40.0}}}, {"quantity": "the monoclinic phase's static permittivity normal to the film, with its long axis (when stress-free) along the film's normal and its twofold axis in the film's plane", "methods_and_checks": ["DFT, for one domain at 0 K, from structures that the learned potential PET-MAD proposed. Each functional has its own relaxations. Against measurements, the static permittivity of stress-free cells in r²SCAN+rVV10 had errors of −31 to +145% (8 values) in HfO2 and its alloys and −11 to +27% (6 values) in ZrO2 and its alloys."], "members": [{"member": "Hf0.5Zr0.5O2", "r²SCAN+rVV10": 15.1, "r²SCAN": 15.3, "PBEsol": 15.6, "LDA": 14.9}, {"member": "HfO2", "r²SCAN+rVV10": 14.3, "r²SCAN": 14.5, "PBEsol": 14.9, "LDA": 14.2}, {"member": "ZrO2", "r²SCAN+rVV10": 16.0, "r²SCAN": 16.1, "PBEsol": 16.4, "LDA": 15.6}], "agreement": {"margin": 0.2, "all methods": {"on_each_member's_sign": {"agree": 3, "disagree": 0}, "on_each_pair's_order": {"agree": 3, "disagree": 0}}, "r²SCAN against r²SCAN+rVV10": {"on_each_member's_sign": {"agree": 3, "disagree": 0}, "on_each_pair's_order": {"agree": 3, "disagree": 0}, "mean_difference": 0.167, "mean_absolute_difference_as_percent_of_the_mean_size": 1.1, "mean_absolute_difference_in_changes_between_members_as_percent_of_their_mean_size": 5.9}, "PBEsol against r²SCAN+rVV10": {"on_each_member's_sign": {"agree": 3, "disagree": 0}, "on_each_pair's_order": {"agree": 3, "disagree": 0}, "mean_difference": 0.5, "mean_absolute_difference_as_percent_of_the_mean_size": 3.3, "mean_absolute_difference_in_changes_between_members_as_percent_of_their_mean_size": 11.8}, "LDA against r²SCAN+rVV10": {"on_each_member's_sign": {"agree": 3, "disagree": 0}, "on_each_pair's_order": {"agree": 3, "disagree": 0}, "mean_difference": -0.233, "mean_absolute_difference_as_percent_of_the_mean_size": 1.5, "mean_absolute_difference_in_changes_between_members_as_percent_of_their_mean_size": 17.6}}}]}